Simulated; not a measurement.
{"series": "Responses to fields and strains: Wurtzites with 4 Cd on cation sites, in a cell of 48 formula units, stress-free", "what_changes": "the host", "about": "These values are gathered from the members' own records, and the series may have further members that aren't given here. A pair of members is compared in the methods that have both. The methods disagree on it if two put it in opposite orders, each by more than any stated margin, and it's otherwise too close to tell if one is within that margin. Signs are counted likewise. A percentage is null where the mean size is within the margin. Agreement between methods doesn't show that they're right.", "quantities": [{"quantity": "the wurtzite phase's static permittivity along c", "methods_and_checks": [{"for": ["ZnO"], "about": "DFT, for one domain at 0 K, from structures that the learned potential PET-MAD proposed. Each functional has its own relaxations. Against measurements, the static permittivity of stress-free cells in r²SCAN+rVV10 had errors of +12 to +18% (2 values) in ZnO and its alloys."}, {"for": ["ZnS"], "about": "DFT, for one domain at 0 K, from structures that the learned potential PET-MAD proposed. Each functional has its own relaxations. This quantity wasn't checked against measurements in BeO or ZnS."}], "members": [{"member": "ZnO", "note": "Its own record lists a doubt. In PBEsol the wurtzite phase's gap is under 0.6 eV, where a functional's error in the gap can weigh heavily on the responses.", "r²SCAN+rVV10": 9.86, "r²SCAN": 9.99, "PBEsol": 11.4, "LDA": 10.62, "HSE06": 9.27}, {"member": "ZnS", "r²SCAN+rVV10": 8.73, "r²SCAN": 8.86, "PBEsol": 9.32, "LDA": 9.1, "HSE06": 8.7}], "agreement": {"margin": 0.05, "all methods": {"on_each_member's_sign": {"agree": 2, "disagree": 0}, "on_each_pair's_order": {"agree": 1, "disagree": 0}}, "r²SCAN against r²SCAN+rVV10": {"on_each_member's_sign": {"agree": 2, "disagree": 0}, "on_each_pair's_order": {"agree": 1, "disagree": 0}, "mean_difference": 0.13, "mean_absolute_difference_as_percent_of_the_mean_size": 1.4, "mean_absolute_difference_in_changes_between_members_as_percent_of_their_mean_size": 0.0}, "PBEsol against r²SCAN+rVV10": {"on_each_member's_sign": {"agree": 2, "disagree": 0}, "on_each_pair's_order": {"agree": 1, "disagree": 0}, "mean_difference": 1.07, "mean_absolute_difference_as_percent_of_the_mean_size": 11.5, "mean_absolute_difference_in_changes_between_members_as_percent_of_their_mean_size": 84.1}, "LDA against r²SCAN+rVV10": {"on_each_member's_sign": {"agree": 2, "disagree": 0}, "on_each_pair's_order": {"agree": 1, "disagree": 0}, "mean_difference": 0.565, "mean_absolute_difference_as_percent_of_the_mean_size": 6.1, "mean_absolute_difference_in_changes_between_members_as_percent_of_their_mean_size": 34.5}, "HSE06 against r²SCAN+rVV10": {"on_each_member's_sign": {"agree": 2, "disagree": 0}, "on_each_pair's_order": {"agree": 1, "disagree": 0}, "mean_difference": -0.31, "mean_absolute_difference_as_percent_of_the_mean_size": 3.3, "mean_absolute_difference_in_changes_between_members_as_percent_of_their_mean_size": 49.6}}}, {"quantity": "the wurtzite phase's e33, in C/m²", "methods_and_checks": [{"for": ["ZnO"], "about": "DFT, for one domain at 0 K, from structures that the learned potential PET-MAD proposed. Each functional has its own relaxations. Against measurements, the constants e of stress-free cells in r²SCAN+rVV10 had errors of +9 to +43% (3 values) in ZnO and its alloys."}, {"for": ["ZnS"], "about": "DFT, for one domain at 0 K, from structures that the learned potential PET-MAD proposed. Each functional has its own relaxations. This quantity wasn't checked against measurements in BeO or ZnS."}], "members": [{"member": "ZnO", "note": "Its own record lists a doubt. In PBEsol the wurtzite phase's gap is under 0.6 eV, where a functional's error in the gap can weigh heavily on the responses.", "r²SCAN+rVV10": 1.37, "r²SCAN": 1.3, "PBEsol": 1.28, "LDA": 1.35, "HSE06": 1.19}, {"member": "ZnS", "r²SCAN+rVV10": 0.24, "r²SCAN": 0.19, "PBEsol": 0.2, "LDA": 0.22, "HSE06": 0.18}], "agreement": {"margin": 0.015, "all methods": {"on_each_member's_sign": {"agree": 2, "disagree": 0}, "on_each_pair's_order": {"agree": 1, "disagree": 0}}, "r²SCAN against r²SCAN+rVV10": {"on_each_member's_sign": {"agree": 2, "disagree": 0}, "on_each_pair's_order": {"agree": 1, "disagree": 0}, "mean_difference": -0.06, "mean_absolute_difference_as_percent_of_the_mean_size": 7.5, "mean_absolute_difference_in_changes_between_members_as_percent_of_their_mean_size": 1.8}, "PBEsol against r²SCAN+rVV10": {"on_each_member's_sign": {"agree": 2, "disagree": 0}, "on_each_pair's_order": {"agree": 1, "disagree": 0}, "mean_difference": -0.065, "mean_absolute_difference_as_percent_of_the_mean_size": 8.1, "mean_absolute_difference_in_changes_between_members_as_percent_of_their_mean_size": 4.4}, "LDA against r²SCAN+rVV10": {"on_each_member's_sign": {"agree": 2, "disagree": 0}, "on_each_pair's_order": {"agree": 1, "disagree": 0}, "mean_difference": -0.02, "mean_absolute_difference_as_percent_of_the_mean_size": 2.5, "mean_absolute_difference_in_changes_between_members_as_percent_of_their_mean_size": 0.0}, "HSE06 against r²SCAN+rVV10": {"on_each_member's_sign": {"agree": 2, "disagree": 0}, "on_each_pair's_order": {"agree": 1, "disagree": 0}, "mean_difference": -0.12, "mean_absolute_difference_as_percent_of_the_mean_size": 14.9, "mean_absolute_difference_in_changes_between_members_as_percent_of_their_mean_size": 10.6}}}, {"quantity": "the wurtzite phase's d33 with its plane clamped, in pm/V", "methods_and_checks": [{"for": ["ZnO"], "about": "DFT, for one domain at 0 K, from structures that the learned potential PET-MAD proposed. Each functional has its own relaxations. Against measurements, the constants d of stress-free cells in r²SCAN+rVV10 had errors of +71 to +122% (2 values) in ZnO and its alloys."}, {"for": ["ZnS"], "about": "DFT, for one domain at 0 K, from structures that the learned potential PET-MAD proposed. Each functional has its own relaxations. This quantity wasn't checked against measurements in BeO or ZnS."}], "members": [{"member": "ZnO", "note": "Its own record lists a doubt. In PBEsol the wurtzite phase's gap is under 0.6 eV, where a functional's error in the gap can weigh heavily on the responses.", "r²SCAN+rVV10": 6.55, "r²SCAN": 6.28, "PBEsol": 6.27, "LDA": 6.02, "HSE06": 5.75}, {"member": "ZnS", "r²SCAN+rVV10": 1.65, "r²SCAN": 1.35, "PBEsol": 1.38, "LDA": 1.41, "HSE06": 1.32}], "agreement": {"margin": 0.05, "all methods": {"on_each_member's_sign": {"agree": 2, "disagree": 0}, "on_each_pair's_order": {"agree": 1, "disagree": 0}}, "r²SCAN against r²SCAN+rVV10": {"on_each_member's_sign": {"agree": 2, "disagree": 0}, "on_each_pair's_order": {"agree": 1, "disagree": 0}, "mean_difference": -0.285, "mean_absolute_difference_as_percent_of_the_mean_size": 7.0, "mean_absolute_difference_in_changes_between_members_as_percent_of_their_mean_size": 0.6}, "PBEsol against r²SCAN+rVV10": {"on_each_member's_sign": {"agree": 2, "disagree": 0}, "on_each_pair's_order": {"agree": 1, "disagree": 0}, "mean_difference": -0.275, "mean_absolute_difference_as_percent_of_the_mean_size": 6.7, "mean_absolute_difference_in_changes_between_members_as_percent_of_their_mean_size": 0.2}, "LDA against r²SCAN+rVV10": {"on_each_member's_sign": {"agree": 2, "disagree": 0}, "on_each_pair's_order": {"agree": 1, "disagree": 0}, "mean_difference": -0.385, "mean_absolute_difference_as_percent_of_the_mean_size": 9.4, "mean_absolute_difference_in_changes_between_members_as_percent_of_their_mean_size": 5.9}, "HSE06 against r²SCAN+rVV10": {"on_each_member's_sign": {"agree": 2, "disagree": 0}, "on_each_pair's_order": {"agree": 1, "disagree": 0}, "mean_difference": -0.565, "mean_absolute_difference_as_percent_of_the_mean_size": 13.8, "mean_absolute_difference_in_changes_between_members_as_percent_of_their_mean_size": 9.6}}}, {"quantity": "the wurtzite phase's thickness coupling kt², in %", "methods_and_checks": [{"for": ["ZnO"], "about": "DFT, for one domain at 0 K, from structures that the learned potential PET-MAD proposed. Each functional has its own relaxations. This quantity wasn't checked against measurements in ZnO."}, {"for": ["ZnS"], "about": "DFT, for one domain at 0 K, from structures that the learned potential PET-MAD proposed. Each functional has its own relaxations. This quantity wasn't checked against measurements in BeO or ZnS."}], "members": [{"member": "ZnO", "note": "Its own record lists a doubt. In PBEsol the wurtzite phase's gap is under 0.6 eV, where a functional's error in the gap can weigh heavily on the responses.", "r²SCAN+rVV10": 9.3, "r²SCAN": 8.5, "PBEsol": 7.4, "LDA": 8.0, "HSE06": 7.7}, {"member": "ZnS", "r²SCAN+rVV10": 0.5, "r²SCAN": 0.3, "PBEsol": 0.3, "LDA": 0.4, "HSE06": 0.3}], "agreement": {"margin": 0.15, "all methods": {"on_each_member's_sign": {"agree": 2, "disagree": 0}, "on_each_pair's_order": {"agree": 1, "disagree": 0}}, "r²SCAN against r²SCAN+rVV10": {"on_each_member's_sign": {"agree": 2, "disagree": 0}, "on_each_pair's_order": {"agree": 1, "disagree": 0}, "mean_difference": -0.5, "mean_absolute_difference_as_percent_of_the_mean_size": 10.2, "mean_absolute_difference_in_changes_between_members_as_percent_of_their_mean_size": 6.8}, "PBEsol against r²SCAN+rVV10": {"on_each_member's_sign": {"agree": 2, "disagree": 0}, "on_each_pair's_order": {"agree": 1, "disagree": 0}, "mean_difference": -1.05, "mean_absolute_difference_as_percent_of_the_mean_size": 21.4, "mean_absolute_difference_in_changes_between_members_as_percent_of_their_mean_size": 19.3}, "LDA against r²SCAN+rVV10": {"on_each_member's_sign": {"agree": 2, "disagree": 0}, "on_each_pair's_order": {"agree": 1, "disagree": 0}, "mean_difference": -0.7, "mean_absolute_difference_as_percent_of_the_mean_size": 14.3, "mean_absolute_difference_in_changes_between_members_as_percent_of_their_mean_size": 13.6}, "HSE06 against r²SCAN+rVV10": {"on_each_member's_sign": {"agree": 2, "disagree": 0}, "on_each_pair's_order": {"agree": 1, "disagree": 0}, "mean_difference": -0.9, "mean_absolute_difference_as_percent_of_the_mean_size": 18.4, "mean_absolute_difference_in_changes_between_members_as_percent_of_their_mean_size": 15.9}}}, {"quantity": "the wurtzite phase's C33, in GPa", "methods_and_checks": [{"for": ["ZnO"], "about": "DFT, for one domain at 0 K, from structures that the learned potential PET-MAD proposed. Each functional has its own relaxations. Against measurements, the stiffness of stress-free cells in r²SCAN+rVV10 had errors of −19 to +14% (5 values) in ZnO and its alloys."}, {"for": ["ZnS"], "about": "DFT, for one domain at 0 K, from structures that the learned potential PET-MAD proposed. Each functional has its own relaxations. This quantity wasn't checked against measurements in BeO or ZnS."}], "members": [{"member": "ZnO", "note": "Its own record lists a doubt. In PBEsol the wurtzite phase's gap is under 0.6 eV, where a functional's error in the gap can weigh heavily on the responses.", "r²SCAN+rVV10": 209.0, "r²SCAN": 208.0, "PBEsol": 204.0, "LDA": 225.0, "HSE06": 207.0}, {"member": "ZnS", "r²SCAN+rVV10": 148.0, "r²SCAN": 144.0, "PBEsol": 143.0, "LDA": 157.0, "HSE06": 137.0}], "agreement": {"margin": 1.5, "all methods": {"on_each_member's_sign": {"agree": 2, "disagree": 0}, "on_each_pair's_order": {"agree": 1, "disagree": 0}}, "r²SCAN against r²SCAN+rVV10": {"on_each_member's_sign": {"agree": 2, "disagree": 0}, "on_each_pair's_order": {"agree": 1, "disagree": 0}, "mean_difference": -2.5, "mean_absolute_difference_as_percent_of_the_mean_size": 1.4, "mean_absolute_difference_in_changes_between_members_as_percent_of_their_mean_size": 4.9}, "PBEsol against r²SCAN+rVV10": {"on_each_member's_sign": {"agree": 2, "disagree": 0}, "on_each_pair's_order": {"agree": 1, "disagree": 0}, "mean_difference": -5.0, "mean_absolute_difference_as_percent_of_the_mean_size": 2.8, "mean_absolute_difference_in_changes_between_members_as_percent_of_their_mean_size": 0.0}, "LDA against r²SCAN+rVV10": {"on_each_member's_sign": {"agree": 2, "disagree": 0}, "on_each_pair's_order": {"agree": 1, "disagree": 0}, "mean_difference": 12.5, "mean_absolute_difference_as_percent_of_the_mean_size": 7.0, "mean_absolute_difference_in_changes_between_members_as_percent_of_their_mean_size": 11.5}, "HSE06 against r²SCAN+rVV10": {"on_each_member's_sign": {"agree": 2, "disagree": 0}, "on_each_pair's_order": {"agree": 1, "disagree": 0}, "mean_difference": -6.5, "mean_absolute_difference_as_percent_of_the_mean_size": 3.6, "mean_absolute_difference_in_changes_between_members_as_percent_of_their_mean_size": 14.8}}}]}